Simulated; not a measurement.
{"formula": "SrSeO3", "space_group": "P2_1/m", "property": "point defect", "of": {"defect": "F on O's site", "site": ["O", "2e", 0.8275, 0.25, 0.8899]}, "method": {"name": "HSE06 supercell at one k-point, with the atoms held where r²SCAN left them after a search in PBEsol, and corrected for its size", "program": "VASP 6.6.1, with our DFT code for the band gap and the permittivities, and pydefect 0.10.1 for the correction", "known_error": "Twenty donors' levels were 0.13 eV from measured ones on average, but the eight deeper than 0.1 eV were 0.3 off and the worst 1.2."}, "notes": ["Charges from +1 to −1 were calculated, in a supercell of 60 atoms whose images lie 10.5 Å apart. There, at one mean-value k-point, away from Γ, VASP relaxed twelve defect structures with PBEsol, and then, with r²SCAN, the best at each charge that the defect held. A relaxation stops, often at its first step in the second functional, once it is predicted to gain under 4 meV more in the first or 8 meV in the second, and that gain is counted. One that runs out of steps may have up to 50 meV left. The size correction (after Kumagai and Oba) uses a static permittivity of 7.7 to 18.5 by axis. Of two sites it is on the one that is lowest at a charge of +1, by 0.27 eV in PBEsol. Its other charges were started only there, and on another site its levels may differ.", "Only the nearest neighbours are listed, so longer bonds may be left out.", "The remaining notes are on the crystal's structure and ground state.", "The gap in r²SCAN is typically 20 to 30% too narrow, by our tests."], "caution": "Some of these results are doubtful; see the notes after them.", "values": {"host_band_gap_eV": 5.15, "stable_charges": [1, 0, -1], "transition_levels": [{"charges": "+1/0", "above_valence_band_eV": 2.78, "below_conduction_band_eV": 2.37}, {"charges": "0/-1", "above_valence_band_eV": 2.94, "below_conduction_band_eV": 2.21}]}, "structure": {"cell": {"a": 4.469, "b": 5.476, "c": 6.55, "beta": 107.23}, "sites": [["Sr", "2e", 0.1563, 0.25, 0.2997], ["Se", "2e", 0.4326, 0.25, 0.8422], ["O", "2e", 0.8275, 0.25, 0.8899], ["O", "4f", 0.3222, 0.0103, 0.6708]], "relaxed_in": "r²SCAN", "starting_structure": "a measured one from the Crystallography Open Database"}, "ground_state": {"method": "r²SCAN", "program": "our DFT code", "energy_above_hull_meV_per_atom": 0, "magnetic_order": "none"}, "notes_on_the_results": {"notes": ["VASP then ran HSE06 on three of the defect's structures and on the perfect cell, with the atoms held. Those are the states that were stable in r²SCAN or might become so, and the hybrid hasn't tested any other charge. The valence-band top is the perfect cell's highest level, moved by r²SCAN's step from its k-point to the true top, and the gap of 5.1 eV is HSE06's by our DFT code.", "As the Fermi level rises through the gap, the defect's charge goes from +1 to 0, then −1. (+1/0) lies 2.78 eV above the valence-band top and 2.37 eV below the conduction-band bottom. (0/−1) lies 2.94 eV above the valence-band top and 2.21 eV below the conduction-band bottom.", "Counting from the valence-band top, the study from r²SCAN's energies, in the same gap, has (+1/0) at 2.70 eV; (0/−1) at 2.91 eV.", "At a charge of +1, it has 1 Se at 2.00 Å and 2 Sr at 2.65 to 2.91 Å, where O had 1 Se at 1.70 Å and 2 Sr at 2.65 to 3.02 Å. At a charge of 0, with one unpaired electron and 57% of the atoms' spin on one Se, it has 2 Sr at 2.44 Å, 2 Se at 2.47 to 2.57 Å and 3 O at 2.79 to 2.89 Å, where O had 1 Se at 1.70 Å, 1 O at 2.64 Å and 1 Sr at 2.65 Å, and lies 0.9 Å off the site. At a charge of −1, it has 2 Sr at 2.37 to 2.44 Å, 3 Se at 2.44 to 2.86 Å and 1 O at 2.53 Å, where O had 2 Se at 1.70 to 2.81 Å, and lies 1.3 Å off the site.", "The charge 0 is stable by only 0.08 eV, which is within this method's error, so it may not be stable at all. HSE06 often makes so wide a gap too narrow, by a few tenths of an eV or, in the widest, by over 2 eV, so levels may lie further from one edge or both than is given, and one just inside the true gap may be missed."]}, "run_times": {"this_property": ["Our DFT code, r²SCAN single point (10 atoms, 60 k-points): 7 s on 4 vCPUs (AMD EPYC).", "Our DFT code, HSE06 single point with band energies (10 atoms, 36 k-points, bands at 2 k-points): 23 s on 16 vCPUs (AMD EPYC).", "Our DFT code, r²SCAN single point with band energies (10 atoms, 144 k-points, bands at 4 k-points): 6 s on 4 vCPUs (AMD EPYC).", "Our DFT code, r²SCAN DFPT Γ-point phonons, permittivity and Born charges with their ground state (10 atoms, 60 k-points, further k-points of its own for the field's response): 18 s on 16 vCPUs (AMD EPYC).", "pydefect, finite-size charge corrections, 13 runs: 2 s each on 4 vCPUs, summing to 26 s.", "Its runs, timed or not, include those on the perfect crystal, and the semilocal search for the defect's structures."]}}